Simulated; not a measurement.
{"material": "amorphous Si₁O₁.₇₁N₀.₁₉ on monolayer WSe₂", "family": "amorphous insulators on monolayer channels", "design": {"channel": "WSe2", "host": "Si", "guest": null, "share": 0.3, "nitrogen": 0.1}, "what": "one periodic stack of amorphous Si₁O₁.₇₁N₀.₁₉ and monolayer WSe₂, with two interfaces", "formula": "W12H8N10O85Se24Si48", "method": "A stack is periodic, with one perfect trigonal prismatic sheet of 12 formula units between the two faces of a film of the insulator. The film was melted and quenched alone by the learned potential PET-MAD, with every mass set to 25 u, and four hydrogens on each face, which extra anions balance (two H₂O in an oxide). Restraints kept it within 21 Å, the anions apart, and each hydrogen on an anion near its face. That potential, with D3's dispersion, laid the sheet on the film and set the stack's height. Then r²SCAN+rVV10 relaxed its atoms for up to about eight steps at Γ, and r²SCAN at one other k-point lined up the sheet and the film's middle by the potentials at their atoms. The insulator's edges are medians over 6 cells of the glass alone, which PET-MAD quenched and r²SCAN relaxed. They are from PBE0 with 1/ε∞ of exact exchange, in one snapshot of PET-MAD's zero-point and 300 K vibrations. The sheet is cut from the 2H crystal, as r²SCAN+rVV10 relaxes that. Its edges are the free sheet's in HSE06, each moved as spin–orbit coupling moves r²SCAN's. The code is our DFT code, but for the crystal, the spin–orbit shifts and the glass's ε∞, which are VASP's.", "check_against_measurements": {"summary": "This method failed its check, against 20 barriers for holes by photoemission on MoS₂ and WS₂ of one or more layers. A change of insulator was 1.31 eV off (root mean square), where 0.5 was allowed and predicting no change gives 1.28. The values were 1.0 eV off, and the worst, one each of TiO₂ and ZnO, 2.5 eV. Three changes of channel on silica were 0.95 eV off, against 0.57. Six conduction edges by internal photoemission were from 0.4 eV too low to 1.4 eV too high. These figures are from before hydrogen was tethered to the anions in the melt. The channel's gap, which the barrier for electrons subtracts, is unchecked, as are the density, the permittivity and the bonds.", "properties": {}}, "caveats": ["The barriers rest on the dipoles of the film's faces, which the potential and the assumed amount of hydrogen set, and the standard errors leave that out. The potential feels no long-range field, and nothing keeps a film unpolarised. So a stack's barriers are for the film's middle, between faces whose own can differ by 2 eV. An insulator that is grown on a sheet may meet it quite differently, and its screening of the sheet's gap isn't included.", "A stack has a gap if r²SCAN gives it over 0.3 eV at its one k-point. The others are averaged in, and the mean is unsound if they are the majority.", "By our own rule, a cell is partly crystallised if its cations' strongest Bragg peak is over half a perfect crystal's. Glassy ones have 0.15 to 0.4 of it, and some lie between.", "The hybrid's gaps of these glasses can miss those of real films by about 2 eV either way. Silica's is 9.9 eV against a measured 8.9 (Afanas'ev and Stesmans, 2000).", "The quick quench leaves defects in some films, such as molecules of water, or silicon with under four anions."], "against_photoemission": "This very pair wasn't compared. In the check's SiO₂ on multilayer WSe₂, the insulator's conduction edge over the channel's valence edge is 0.41 eV below one group's measured value. Nitrogen moves the valence edge, and this design may miss by another amount.", "this_stack": {"electron_barrier_ev": 1.316, "hole_barrier_ev": 5.467, "r2scan_gap_at_one_k_point_ev": 2.052}, "mean_of_all_stacks": {"electron_barrier_ev": 2.07, "hole_barrier_ev": 4.713, "percent_with_a_gap": 100.0}, "partly_crystallised": false, "strongest_bragg_peak_of_the_cations": 0.182, "closest_pair_across_without_hydrogen": {"atoms": "Se–O", "angstrom": 3.06}, "hydrogens_on_no_anion": 0, "oxygens_with_two_or_more_hydrogens": 0, "silicons_with_under_four_anions": 1, "quench_ps": 13.8, "structure_from_learned_potential": {"lattice_angstrom": [[11.424, 0.0, 0.0], [-5.712, 9.894, 0.0], [0.0, 0.0, 26.95]], "sites_fractional": [["W", 0.1433, 0.637, 0.0706], ["Se", 0.8105, 0.3049, 0.0075], ["Se", 0.8089, 0.3033, 0.131], ["W", 0.3087, 0.9704, 0.0692], ["Se", 0.9774, 0.6369, 0.0093], ["Se", 0.9758, 0.6372, 0.132], ["W", 0.1427, 0.1374, 0.0692], ["Se", 0.8106, 0.8041, 0.008], ["Se", 0.8094, 0.8046, 0.1313], ["W", 0.3089, 0.4704, 0.0697], ["Se", 0.9763, 0.138, 0.0075], ["Se", 0.9762, 0.1375, 0.1312], ["W", 0.476, 0.8035, 0.0693], ["Se", 0.1433, 0.4717, 0.0079], ["Se", 0.1427, 0.4698, 0.132], ["W", 0.4759, 0.3038, 0.069], ["Se", 0.1421, 0.97, 0.0075], ["Se", 0.1436, 0.9717, 0.1315], ["W", 0.6429, 0.638, 0.0695], ["Se", 0.3096, 0.3045, 0.0074], ["Se", 0.3094, 0.3033, 0.1308], ["W", 0.81, 0.9711, 0.0693], ["Se", 0.4757, 0.6365, 0.0082], ["Se", 0.4762, 0.6375, 0.1313], ["W", 0.6432, 0.1373, 0.0689], ["Se", 0.3084, 0.8032, 0.0084], ["Se", 0.3108, 0.8054, 0.1315], ["W", 0.8098, 0.4703, 0.0699], ["Se", 0.4762, 0.1372, 0.0073], ["Se", 0.4758, 0.1366, 0.13], ["W", 0.9769, 0.8046, 0.07], ["Se", 0.6439, 0.4716, 0.0078], ["Se", 0.6422, 0.4708, 0.1307], ["W", 0.9766, 0.3044, 0.0695], ["Se", 0.6429, 0.9698, 0.0073], ["Se", 0.6427, 0.9707, 0.1306], ["Si", 0.063, 0.7797, 0.5997], ["O", 0.2908, 0.0385, 0.3392], ["O", 0.5322, 0.7162, 0.3606], ["Si", 0.2802, 0.8938, 0.3438], ["O", 0.6793, 0.1563, 0.3325], ["O", 0.1094, 0.49, 0.6236], ["O", 0.2541, 0.4063, 0.6895], ["O", 0.4967, 0.9052, 0.6166], ["O", 0.7945, 0.468, 0.5118], ["Si", 0.9669, 0.9146, 0.6835], ["Si", 0.5636, 0.3705, 0.2633], ["O", 0.0513, 0.9972, 0.3674], ["O", 0.9758, 0.4185, 0.5397], ["Si", 0.8605, 0.4519, 0.8326], ["Si", 0.6954, 0.503, 0.7958], ["Si", 0.152, 0.2422, 0.5188], ["Si", 0.6903, 0.815, 0.3447], ["Si", 0.3796, 0.9843, 0.5068], ["Si", 0.6603, 0.0278, 0.47], ["O", 0.1353, 0.1846, 0.7436], ["Si", 0.7269, 0.8738, 0.549], ["O", 0.2045, 0.6022, 0.713], ["O", 0.7227, 0.0584, 0.6852], ["O", 0.8661, 0.4891, 0.4179], ["O", 0.7401, 0.1164, 0.2389], ["Si", 0.1287, 0.8893, 0.7652], ["O", 0.543, 0.8797, 0.7473], ["Si", 0.363, 0.3376, 0.3002], ["O", 0.9562, 0.7137, 0.905], ["O", 0.4633, 0.5198, 0.4269], ["O", 0.7942, 0.8432, 0.3906], ["O", 0.9412, 0.4747, 0.8805], ["O", 0.6062, 0.8925, 0.8401], ["Si", 0.4653, 0.0281, 0.6152], ["O", 0.1777, 0.7896, 0.2998], ["Si", 0.1204, 0.6727, 0.6934], ["Si", 0.5908, 0.7775, 0.7263], ["O", 0.169, 0.3455, 0.5627], ["O", 0.393, 0.0464, 0.6649], ["O", 0.0364, 0.5425, 0.3458], ["O", 0.298, 0.2757, 0.4983], ["O", 0.3701, 0.0022, 0.5666], ["O", 0.4085, 0.7587, 0.9074], ["O", 0.622, 0.7285, 0.9025], ["O", 0.4069, 0.1845, 0.8463], ["Si", 0.7493, 0.6159, 0.3193], ["Si", 0.8503, 0.5684, 0.4652], ["Si", 0.4143, 0.1024, 0.799], ["O", 0.9209, 0.1823, 0.3144], ["O", 0.4554, 0.9911, 0.8152], ["O", 0.6991, 0.9237, 0.4965], ["O", 0.5104, 0.1934, 0.7517], ["N", 0.4559, 0.6193, 0.7337], ["Si", 0.8381, 0.4521, 0.7234], ["N", 0.3705, 0.6528, 0.6393], ["Si", 0.0586, 0.6954, 0.3398], ["Si", 0.5154, 0.7507, 0.87], ["O", 0.1246, 0.5841, 0.44], ["N", 0.9426, 0.0438, 0.6761], ["O", 0.2772, 0.1994, 0.4057], ["O", 0.8459, 0.8377, 0.541], ["O", 0.7266, 0.498, 0.738], ["O", 0.8622, 0.8267, 0.8377], ["Si", 0.8329, 0.0766, 0.6418], ["O", 0.7286, 0.5989, 0.4563], ["O", 0.4314, 0.387, 0.2445], ["Si", 0.0016, 0.9318, 0.5225], ["Si", 0.3841, 0.1293, 0.7121], ["O", 0.9089, 0.6745, 0.3318], ["Si", 0.2065, 0.1088, 0.3568], ["O", 0.5859, 0.7546, 0.5721], ["O", 0.5253, 0.3382, 0.4459], ["Si", 0.7751, 0.1802, 0.7272], ["N", 0.8839, 0.0403, 0.7851], ["O", 0.6912, 0.3813, 0.8295], ["O", 0.716, 0.7801, 0.7552], ["Si", 0.0022, 0.4841, 0.4027], ["O", 0.9988, 0.7014, 0.4727], ["O", 0.0634, 0.0887, 0.5388], ["Si", 0.9772, 0.1303, 0.7391], ["O", 0.7924, 0.4068, 0.6061], ["O", 0.676, 0.9393, 0.3241], ["Si", 0.32, 0.5678, 0.6944], ["O", 0.5863, 0.5437, 0.8077], ["Si", 0.936, 0.2183, 0.4444], ["Si", 0.3662, 0.2283, 0.456], ["O", 0.3438, 0.3848, 0.7784], ["Si", 0.1464, 0.7372, 0.4484], ["O", 0.7817, 0.9859, 0.5928], ["Si", 0.5812, 0.9745, 0.7962], ["N", 0.2741, 0.0368, 0.7604], ["O", 0.5927, 0.277, 0.2271], ["O", 0.7952, 0.1768, 0.473], ["O", 0.7035, 0.5115, 0.2728], ["Si", 0.5239, 0.7798, 0.6227], ["O", 0.5332, 0.0177, 0.4991], ["O", 0.4238, 0.6229, 0.8329], ["O", 0.9398, 0.2469, 0.7278], ["O", 0.735, 0.746, 0.3016], ["O", 0.9606, 0.6371, 0.5759], ["O", 0.367, 0.4625, 0.3307], ["O", 0.8697, 0.2255, 0.6211], ["O", 0.9969, 0.9317, 0.4617], ["Si", 0.1156, 0.4508, 0.5657], ["O", 0.0682, 0.2731, 0.4781], ["N", 0.1758, 0.7495, 0.6338], ["O", 0.9001, 0.4321, 0.7763], ["O", 0.4816, 0.3014, 0.3155], ["O", 0.356, 0.2487, 0.6947], ["O", 0.8513, 0.3538, 0.2722], ["O", 0.1529, 0.7847, 0.7342], ["O", 0.0951, 0.8397, 0.8227], ["O", 0.6967, 0.1257, 0.7794], ["O", 0.8565, 0.6081, 0.8183], ["O", 0.4338, 0.9226, 0.3438], ["Si", 0.8577, 0.8885, 0.7827], ["O", 0.3551, 0.0897, 0.4752], ["Si", 0.4867, 0.5602, 0.368], ["O", 0.2309, 0.612, 0.5516], ["O", 0.6162, 0.991, 0.4127], ["Si", 0.8836, 0.4815, 0.5593], ["O", 0.2149, 0.2081, 0.311], ["Si", 0.2337, 0.6463, 0.6109], ["Si", 0.949, 0.7537, 0.8489], ["Si", 0.8005, 0.2001, 0.2906], ["Si", 0.4494, 0.5422, 0.7888], ["O", 0.27, 0.8357, 0.4846], ["N", 0.7559, 0.2996, 0.6957], ["Si", 0.5938, 0.4939, 0.4267], ["Si", 0.2757, 0.3081, 0.7262], ["O", 0.9707, 0.3326, 0.4033], ["O", 0.9156, 0.086, 0.417], ["Si", 0.7549, 0.2692, 0.6336], ["O", 0.0949, 0.8844, 0.5533], ["N", 0.1613, 0.797, 0.389], ["O", 0.6093, 0.1635, 0.6103], ["O", 0.628, 0.7993, 0.6676], ["Si", 0.9395, 0.9609, 0.4106], ["N", 0.6303, 0.5419, 0.3651], ["O", 0.995, 0.8357, 0.6416], ["O", 0.9586, 0.5707, 0.6918], ["Si", 0.596, 0.0035, 0.3541], ["N", 0.9805, 0.8781, 0.7425], ["H", 0.6991, 0.02, 0.2421], ["H", 0.9124, 0.4252, 0.2942], ["H", 0.0024, 0.209, 0.296], ["H", 0.6851, 0.2955, 0.2274], ["H", 0.7121, 0.7719, 0.8886], ["H", 0.9541, 0.6251, 0.9058], ["H", 0.4932, 0.2445, 0.8612], ["H", 0.3171, 0.7185, 0.8957]]}, "structure_after_r2scan": {"lattice_angstrom": [[11.424, 0.0, 0.0], [-5.712, 9.894, 0.0], [0.0, 0.0, 26.95]], "sites_fractional": [["W", 0.0969, 0.5991, 0.0704], ["Se", 0.7636, 0.2667, 0.0073], ["Se", 0.7641, 0.2669, 0.1309], ["W", 0.263, 0.9328, 0.0696], ["Se", 0.9305, 0.5989, 0.0089], ["Se", 0.9295, 0.5989, 0.1322], ["W", 0.0969, 0.0997, 0.0697], ["Se", 0.7659, 0.7674, 0.008], ["Se", 0.7632, 0.7664, 0.1317], ["W", 0.2635, 0.433, 0.0698], ["Se", 0.9304, 0.0998, 0.0076], ["Se", 0.9302, 0.1001, 0.1317], ["W", 0.4298, 0.7663, 0.0695], ["Se", 0.0973, 0.4336, 0.0077], ["Se", 0.0968, 0.4321, 0.132], ["W", 0.43, 0.2665, 0.0694], ["Se", 0.0964, 0.933, 0.0078], ["Se", 0.0974, 0.9336, 0.132], ["W", 0.5969, 0.601, 0.0691], ["Se", 0.2631, 0.2664, 0.0076], ["Se", 0.2636, 0.2661, 0.1316], ["W", 0.7639, 0.9333, 0.0697], ["Se", 0.4292, 0.5996, 0.0075], ["Se", 0.4305, 0.6001, 0.1316], ["W", 0.5969, 0.0999, 0.0694], ["Se", 0.262, 0.7654, 0.008], ["Se", 0.2639, 0.7669, 0.1318], ["W", 0.763, 0.4328, 0.0697], ["Se", 0.4299, 0.0995, 0.0074], ["Se", 0.4294, 0.0991, 0.1311], ["W", 0.9308, 0.7667, 0.0702], ["Se", 0.5969, 0.4336, 0.0073], ["Se", 0.5965, 0.435, 0.1307], ["W", 0.9305, 0.2666, 0.0694], ["Se", 0.5971, 0.9329, 0.0076], ["Se", 0.5969, 0.9333, 0.1315], ["Si", 0.0761, 0.7908, 0.5997], ["O", 0.3066, 0.0471, 0.3402], ["O", 0.5456, 0.7211, 0.3576], ["Si", 0.2923, 0.9009, 0.344], ["O", 0.6897, 0.1619, 0.34], ["O", 0.1215, 0.4986, 0.623], ["O", 0.2673, 0.4175, 0.69], ["O", 0.5075, 0.914, 0.6157], ["O", 0.8054, 0.4799, 0.512], ["Si", 0.982, 0.9274, 0.6842], ["Si", 0.5701, 0.3723, 0.2592], ["O", 0.0653, 0.0023, 0.3672], ["O", 0.9877, 0.4308, 0.539], ["Si", 0.875, 0.4629, 0.8329], ["Si", 0.7091, 0.5142, 0.7967], ["Si", 0.1638, 0.2513, 0.5173], ["Si", 0.704, 0.8211, 0.3425], ["Si", 0.393, 0.9949, 0.5063], ["Si", 0.6722, 0.0346, 0.4698], ["O", 0.1486, 0.1963, 0.7443], ["Si", 0.7417, 0.8847, 0.5506], ["O", 0.2162, 0.6122, 0.7122], ["O", 0.7367, 0.071, 0.6858], ["O", 0.8815, 0.4957, 0.4183], ["O", 0.7227, 0.1421, 0.2435], ["Si", 0.1399, 0.8983, 0.766], ["O", 0.5556, 0.8928, 0.7478], ["Si", 0.3734, 0.3428, 0.298], ["O", 0.97, 0.7295, 0.9065], ["O", 0.4774, 0.5273, 0.4245], ["O", 0.8067, 0.8478, 0.389], ["O", 0.9581, 0.4858, 0.8799], ["O", 0.6167, 0.9016, 0.8404], ["Si", 0.4772, 0.0377, 0.6151], ["O", 0.1902, 0.7991, 0.2998], ["Si", 0.132, 0.6832, 0.6935], ["Si", 0.6033, 0.7901, 0.7273], ["O", 0.1801, 0.3565, 0.5604], ["O", 0.4032, 0.0548, 0.6644], ["O", 0.0551, 0.5537, 0.3463], ["O", 0.3104, 0.2861, 0.497], ["O", 0.3831, 0.0125, 0.5661], ["O", 0.4098, 0.7763, 0.9031], ["O", 0.6193, 0.7326, 0.9045], ["O", 0.4116, 0.1954, 0.8448], ["Si", 0.759, 0.6185, 0.3154], ["Si", 0.8634, 0.5769, 0.4644], ["Si", 0.4259, 0.114, 0.7989], ["O", 0.9235, 0.184, 0.3083], ["O", 0.4699, 0.0059, 0.816], ["O", 0.716, 0.9373, 0.4985], ["O", 0.5214, 0.2037, 0.7511], ["N", 0.4693, 0.6312, 0.7342], ["Si", 0.8509, 0.4646, 0.7239], ["N", 0.3833, 0.6623, 0.6395], ["Si", 0.0702, 0.7033, 0.3388], ["Si", 0.5192, 0.7603, 0.8705], ["O", 0.1394, 0.5933, 0.4407], ["N", 0.9578, 0.0572, 0.6769], ["O", 0.2889, 0.2082, 0.405], ["O", 0.8596, 0.8473, 0.542], ["O", 0.7404, 0.5115, 0.7385], ["O", 0.8761, 0.8387, 0.8382], ["Si", 0.8475, 0.0888, 0.6429], ["O", 0.7422, 0.6068, 0.4536], ["O", 0.4378, 0.3911, 0.2423], ["Si", 0.0141, 0.9412, 0.5221], ["Si", 0.3943, 0.1378, 0.7119], ["O", 0.9185, 0.6744, 0.329], ["Si", 0.2196, 0.1161, 0.356], ["O", 0.6003, 0.7653, 0.573], ["O", 0.5383, 0.3462, 0.4448], ["Si", 0.7887, 0.1926, 0.7281], ["N", 0.8962, 0.0522, 0.7855], ["O", 0.7059, 0.3912, 0.8288], ["O", 0.7288, 0.7933, 0.7559], ["Si", 0.0187, 0.4936, 0.4027], ["O", 0.0119, 0.7098, 0.4726], ["O", 0.0776, 0.0984, 0.5384], ["Si", 0.9908, 0.143, 0.7401], ["O", 0.8033, 0.4156, 0.6056], ["O", 0.689, 0.9469, 0.3242], ["Si", 0.3335, 0.5789, 0.6951], ["O", 0.6012, 0.557, 0.8082], ["Si", 0.9473, 0.2241, 0.4413], ["Si", 0.3788, 0.2379, 0.4548], ["O", 0.3606, 0.3954, 0.7779], ["Si", 0.1596, 0.7462, 0.4482], ["O", 0.7968, 0.9969, 0.5941], ["Si", 0.5939, 0.9865, 0.7973], ["N", 0.2858, 0.0457, 0.7602], ["O", 0.5841, 0.2705, 0.2232], ["O", 0.8059, 0.185, 0.4691], ["O", 0.7082, 0.5159, 0.2685], ["Si", 0.5366, 0.7901, 0.6234], ["O", 0.5475, 0.0302, 0.4989], ["O", 0.433, 0.6313, 0.8329], ["O", 0.9534, 0.2592, 0.7283], ["O", 0.7489, 0.7524, 0.2996], ["O", 0.971, 0.6481, 0.5765], ["O", 0.3773, 0.4672, 0.3292], ["O", 0.8825, 0.2365, 0.6212], ["O", 0.0064, 0.9403, 0.4614], ["Si", 0.1273, 0.462, 0.5648], ["O", 0.077, 0.2764, 0.4762], ["N", 0.1879, 0.759, 0.6337], ["O", 0.9158, 0.4465, 0.776], ["O", 0.4933, 0.3087, 0.3133], ["O", 0.3653, 0.2562, 0.6938], ["O", 0.8542, 0.3717, 0.2842], ["O", 0.1642, 0.795, 0.7341], ["O", 0.1079, 0.849, 0.8233], ["O", 0.711, 0.1375, 0.7802], ["O", 0.8695, 0.6198, 0.8192], ["O", 0.4444, 0.9255, 0.3446], ["Si", 0.8705, 0.9005, 0.7839], ["O", 0.3667, 0.0992, 0.4748], ["Si", 0.4989, 0.5653, 0.3654], ["O", 0.2434, 0.6234, 0.5517], ["O", 0.622, 0.9826, 0.4143], ["Si", 0.8948, 0.4929, 0.5593], ["O", 0.2264, 0.2129, 0.3102], ["Si", 0.2463, 0.6557, 0.6112], ["Si", 0.962, 0.7653, 0.8502], ["Si", 0.803, 0.2146, 0.2948], ["Si", 0.4632, 0.5531, 0.7895], ["O", 0.2839, 0.846, 0.4841], ["N", 0.7693, 0.3115, 0.6961], ["Si", 0.6074, 0.501, 0.424], ["Si", 0.2892, 0.3185, 0.7264], ["O", 0.9877, 0.3421, 0.4011], ["O", 0.9259, 0.0921, 0.4135], ["Si", 0.7675, 0.2795, 0.6341], ["O", 0.1079, 0.8933, 0.5524], ["N", 0.1714, 0.8041, 0.3888], ["O", 0.6218, 0.1726, 0.611], ["O", 0.6402, 0.8122, 0.6684], ["Si", 0.9509, 0.9668, 0.409], ["N", 0.6424, 0.5468, 0.3626], ["O", 0.0112, 0.8501, 0.6416], ["O", 0.9702, 0.5818, 0.691], ["Si", 0.6062, 0.0046, 0.3559], ["N", 0.9926, 0.8885, 0.743], ["H", 0.7044, 0.0533, 0.2342], ["H", 0.9299, 0.4378, 0.3036], ["H", 0.0095, 0.235, 0.2921], ["H", 0.6383, 0.227, 0.2279], ["H", 0.7144, 0.7861, 0.8974], ["H", 0.9695, 0.6431, 0.9098], ["H", 0.48, 0.2288, 0.8702], ["H", 0.3157, 0.7098, 0.9002]]}, "definitions": "The barrier for holes is the channel's valence edge less the insulator's, and that for electrons is the insulator's conduction edge less the channel's. By our own rule, the glass's valence edge passes over one filled level for every 20 anions, which in oxides usually puts it 0.2 to 0.7 eV under the highest, and with nitrogen can put it further. Its conduction edge passes over up to as many empty levels that are spread over fewer than ten atoms.", "run_times": ["r²SCAN and HSE06 on the channel in our DFT code, 2 runs (3 to 12 atoms): 24 to 45 s each on 16 vCPUs (AMD EPYC, Intel Xeon).", "melt, quench and vibrations of the glass with PET-MAD, 6 runs (119 atoms): 1,652 to 2,579 s each on 4 vCPUs (AMD EPYC).", "r²SCAN relaxation of the glass in our DFT code, 6 runs (119 atoms): 101 to 241 s each on 16 vCPUs (AMD EPYC, Intel Xeon).", "levels of the glass in our DFT code, once with HSE06 and twice with dielectric-dependent PBE0, 6 runs (119 atoms): 208 to 285 s each on 16 vCPUs (AMD EPYC).", "melt and quench of the film with PET-MAD, 16 runs (151 atoms): 2,203 to 2,420 s each on 4 vCPUs (AMD EPYC).", "relaxation of the sheet on the film with PET-MAD and D3, 16 runs (187 atoms): 458 to 989 s each on 4 vCPUs (AMD EPYC).", "r²SCAN+rVV10 relaxation of the stack in our DFT code, 16 runs (187 atoms): 73 to 184 s each on 16 vCPUs (AMD EPYC, Intel Xeon)."]}